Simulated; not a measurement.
{"material": "P2₁3 RhSi(100) on Im-3m Cr(100)", "family": "joints between two conductors", "design": {"substrate": "Cr", "film": "RhSi", "fit": 1}, "method": "One abrupt interface between two stoichiometric slabs in vacuum, at 0 K, with the film strained to the substrate. Indices are on the axes of each space group's standard setting. Each crystal was relaxed beforehand in r²SCAN+rVV10 in VASP. The learned potential PET-MAD ranked its faces and endings, and with D3 chose the arrangement, and but for magnetic metals and some other magnets set the film's thinning and inner displacements and each slab's far face, which DFT holds as they are. r²SCAN+rVV10 in our DFT code (PAW, 480 eV, dipole correction) relaxed up to 6 Å on each side of the interface, and the same atoms of each slab alone, for up to three pairs of endings. The values are those of the pair with the highest work of separation less the cost of its two cuts, which is the potential's less what the bare slabs gain in DFT.", "check_against_measurements": {"summary": "The works were compared with published values for 30 pairs. The 6 pairs of solid elements, whose values rest on estimated surface energies, were 0.27 J/m² off (root mean square), but the 24 of a metal on a carbide, nitride or boride, mostly measured as liquid drops and then raised by 28% (the median by which the solid metals' calculated surface energies exceed their liquids' measured surface tensions), were 1.3 J/m² too high on average, and their differences hardly beat predicting none (1.15 against 1.26 J/m²). The work functions of 41 faces, nearly all of elements, were 0.31 eV off, and 0.11 eV too low on average. Works between other compounds, and the distance, are unchecked. About a fifth of the library was added after this comparison: most of its magnets, ordered alloys and semimetals, every crystal of over 24 atoms, and those with Pr, Nd or a noble gas.", "properties": {"work of separation": {"bar": "missed, with an error in a change of 1.18 J/m², against a bar of 0.45 and 1.44 for predicting no change", "least_change_taken_as_resolved": "1.45 J/m²"}, "contact potential": {"bar": "missed, with an error in a change of 0.41 eV, against a bar of 0.30 and 0.82 for predicting no change", "least_change_taken_as_resolved": "0.45 eV"}}}, "warnings": ["r²SCAN makes chromium's moments several times too large, and its real order is a spin-density wave, so these values needn't be real chromium's.", "Chromium's calculated lattice constant is 2.3% over the measured one, so the strains aren't real chromium's.", "Nothing tests how far the two crystals would react in time, or whether this interface could be grown. Other faces, endings or oxygen contents can give very different values."], "caution": "Some of these results are doubtful; see the notes after them.", "substrate": {"formula": "Cr", "space_group": "Im-3m", "lattice_lengths_A": [2.951, 2.951, 2.951], "face": "(100)", "cells_in_the_ending": 1, "outer_planes_before_relaxing": "Cr, Cr at 1.5 Å, Cr at 3.0 Å", "space_group_note": "The group is that without the spins. The cell was relaxed in a magnetic order of lower symmetry.", "bare_work_function_eV": 3.81}, "film": {"formula": "RhSi", "space_group": "P2_13", "lattice_lengths_A": [4.678, 4.678, 4.678], "face": "(100)", "cells_in_the_ending": 1, "outer_planes_before_relaxing": "RhSi, RhSi at 0.9 Å, RhSi at 2.3 Å", "on_the_relaxed_bare_face": "each element's outermost atom lies at a depth of 0.0 Å for Rh and 0.0 Å for Si", "note": "The lattice lengths are the unstrained crystal's, and the bare levels the strained film's.", "bare_work_function_eV": 4.6}, "fit": "2 cells of RhSi(100) on 5 of Cr(100), with [01-1] along [012], in 43.5 Å² and 80 atoms; the film is strained by −0.3% and −0.3% in the plane and +0.6% along its normal", "values": {"work_of_separation_J_per_m2": 2.66, "shortest_distance_across_A": 2.48, "contact_potential_eV": 0.79}, "standard_errors": {}, "definitions": {"work_of_separation_J_per_m2": "The energy to part the interface into two relaxed slabs, with the film still strained.", "shortest_distance_across_A": "The shortest distance between an atom of the substrate and one of the film.", "contact_potential_eV": "The film's work function less the substrate's, on the bare faces that join."}, "search": ["the learned potential PET-MAD, with D3's dispersion, relaxed 32 placings, and has a work of separation of 4.28 J/m² for this one", "Cr ends, before relaxing and in one cell of its face, in Cr, Cr at 1.5 Å, Cr at 3.0 Å", "RhSi ends, before relaxing and in one cell of its face, in RhSi, RhSi at 0.9 Å, RhSi at 2.3 Å", "RhSi is chiral, and the search may have laid it in either hand", "the potential has no spin, and was given V in place of Cr", "in the search, magnetic Cr kept its bulk's structure throughout"], "other_endings": [], "bonding": "shortest distance across 2.48 Å (Si–Cr, the film's atom first); contacts within 1.17 times their covalent radii and 0.7 Å of both atoms' shortest: Si–Cr 27.6 per nm² at 2.48–2.91 Å, Rh–Cr 34.5 per nm² at 2.51–3.25 Å", "magnetism": ["bulk Cr is antiferromagnetic, with 2.7 µB on Cr, which came lowest from 3 collinear starts in VASP's r²SCAN before it was relaxed, by 293 meV for each magnetic atom; longer and non-collinear orders weren't tried, and the real crystal's may differ", "in our DFT code's spheres, which differ from VASP's, its magnetic atoms nearest the interface have 2.4 to 2.8 µB on Cr, against 3.3 µB on Cr at the bare face; inside the slab they have 2.5 µB on Cr", "Cr's cells are counted as magnetic ones, and its slab's moments needn't cancel", "with spins started as in the bulk, the joined cell has −1.1 µB, and its parts 0.0"], "moments_of_the_structures_atoms_bohr_magnetons": [-3.29, 2.65, -2.47, 2.52, -2.47, 2.5, -2.43, 2.79, -3.28, 2.66, -2.46, 2.51, -2.43, 2.48, -2.27, 2.79, -3.28, 2.66, -2.46, 2.51, -2.43, 2.5, -2.36, 2.35, -3.29, 2.66, -2.48, 2.51, -2.47, 2.46, -2.27, 2.8, -3.28, 2.66, -2.46, 2.51, -2.43, 2.48, -2.29, 2.61, -0.0, -0.0, 0.0, 0.0, 0.0, 0.0, 0.0, 0.0, -0.0, -0.0, -0.0, 0.0, 0.01, 0.0, -0.0, 0.07, 0.09, -0.0, -0.01, 0.12, -0.0, 0.0, -0.0, -0.0, -0.0, -0.0, 0.0, 0.0, -0.0, -0.0, 0.0, 0.01, 0.01, 0.0, -0.01, -0.01, 0.09, -0.05, -0.04, 0.31], "structure": {"cell_A": [[2.951, 5.902, 0.0], [-5.902, 2.951, 0.0], [0.0, 0.0, 35.84]], "symbols": "Cr Cr Cr Cr Cr Cr Cr Cr Cr Cr Cr Cr Cr Cr Cr Cr Cr Cr Cr Cr Cr Cr Cr Cr Cr Cr Cr Cr Cr Cr Cr Cr Cr Cr Cr Cr Cr Cr Cr Cr Rh Si Si Rh Rh Si Si Rh Rh Si Si Rh Rh Si Si Rh Rh Si Si Rh Rh Si Si Rh Rh Si Si Rh Rh Si Si Rh Rh Si Si Rh Rh Si Si Rh", "substrate_atoms": 40, "positions_from_the_learned_potential_A": [[-1.48, 4.43, 6.8], [-2.95, 2.95, 8.28], [-1.48, 4.43, 9.75], [-2.95, 2.95, 11.23], [-1.48, 4.43, 12.71], [-2.95, 2.95, 14.18], [-1.48, 4.43, 15.66], [-2.95, 2.95, 17.13], [-1.48, 7.38, 6.8], [-2.95, 5.9, 8.28], [-1.48, 7.38, 9.75], [-2.95, 5.9, 11.23], [-1.48, 7.38, 12.71], [-2.95, 5.9, 14.18], [-1.48, 7.38, 15.66], [-2.95, 5.9, 17.13], [-4.43, 4.43, 6.8], [0.0, 0.0, 8.28], [-4.43, 4.43, 9.75], [0.0, 0.0, 11.23], [-4.43, 4.43, 12.71], [0.0, 0.0, 14.18], [-4.43, 4.43, 15.66], [0.0, 0.0, 17.13], [1.48, 4.43, 6.8], [-0.0, 2.95, 8.28], [1.48, 4.43, 9.75], [-0.0, 2.95, 11.23], [1.48, 4.43, 12.71], [-0.0, 2.95, 14.18], [1.48, 4.43, 15.66], [-0.0, 2.95, 17.13], [-1.48, 1.48, 6.8], [-0.0, 5.9, 8.28], [-1.48, 1.48, 9.75], [-0.0, 5.9, 11.23], [-1.48, 1.48, 12.71], [-0.0, 5.9, 14.18], [-1.48, 1.48, 15.66], [-0.0, 5.9, 17.13], [1.57, 3.7, 29.02], [-0.35, 2.21, 29.04], [-3.65, 4.44, 28.37], [-1.15, 4.41, 28.23], [-2.7, 6.31, 26.76], [0.71, 3.45, 26.81], [2.46, 5.59, 25.95], [-4.46, 4.21, 25.92], [1.53, 3.75, 24.48], [-0.41, 2.17, 24.47], [-3.66, 4.43, 23.61], [-1.14, 4.38, 23.59], [-2.75, 6.28, 22.17], [0.71, 3.48, 22.24], [2.43, 5.55, 21.12], [-4.58, 4.26, 21.27], [1.58, 4.73, 18.9], [-0.1, 2.92, 19.88], [-3.18, 5.88, 19.89], [-1.43, 4.63, 18.8], [-2.86, 2.22, 29.02], [-1.82, 6.64, 29.04], [0.77, 5.92, 28.37], [-5.58, 2.93, 28.23], [-1.22, 1.89, 26.76], [-3.72, 1.98, 26.81], [-1.97, 4.11, 25.95], [-0.04, 5.68, 25.92], [-2.89, 2.28, 24.48], [-1.89, 6.59, 24.47], [0.79, 5.94, 23.58], [-5.54, 2.87, 23.56], [-1.25, 1.83, 22.19], [-3.75, 1.89, 22.05], [-2.0, 4.12, 21.32], [-0.01, 5.57, 21.19], [-2.8, 2.4, 19.91], [-1.54, 7.38, 18.52], [-1.41, 1.34, 18.43], [-4.48, 4.34, 18.57]], "relaxed_positions_A": [[-1.48, 4.43, 6.8], [-2.95, 2.95, 8.28], [-1.48, 4.43, 9.75], [-2.95, 2.95, 11.23], [-1.48, 4.42, 12.71], [-2.96, 2.95, 14.19], [-1.5, 4.43, 15.7], [-2.91, 2.94, 17.16], [-1.48, 7.38, 6.8], [-2.95, 5.9, 8.28], [-1.48, 7.38, 9.75], [-2.95, 5.9, 11.23], [-1.48, 7.37, 12.71], [-2.97, 5.89, 14.18], [-1.49, 7.35, 15.69], [-3.06, 5.88, 17.14], [-4.43, 4.43, 6.8], [0.0, 0.0, 8.28], [-4.43, 4.43, 9.75], [0.0, 0.0, 11.23], [-4.43, 4.42, 12.71], [-0.01, -0.01, 14.13], [-4.46, 4.39, 15.69], [-0.08, -0.11, 16.88], [1.48, 4.43, 6.8], [0.0, 2.95, 8.28], [1.48, 4.43, 9.75], [0.0, 2.95, 11.23], [1.47, 4.42, 12.69], [-0.02, 2.94, 14.17], [1.43, 4.4, 15.6], [0.01, 3.0, 17.1], [-1.48, 1.48, 6.8], [0.0, 5.9, 8.28], [-1.48, 1.48, 9.75], [0.0, 5.9, 11.23], [-1.48, 1.48, 12.71], [-0.02, 5.9, 14.17], [-1.49, 1.49, 15.67], [0.02, 5.9, 17.07], [1.58, 3.7, 29.08], [-0.33, 2.21, 29.1], [-3.64, 4.45, 28.43], [-1.14, 4.41, 28.29], [-2.69, 6.32, 26.82], [0.72, 3.46, 26.87], [2.47, 5.59, 26.01], [-4.45, 4.21, 25.98], [1.54, 3.76, 24.54], [-0.4, 2.17, 24.53], [-3.62, 4.45, 23.67], [-1.11, 4.38, 23.65], [-2.71, 6.28, 22.21], [0.74, 3.5, 22.26], [2.52, 5.56, 21.25], [-4.54, 4.29, 21.4], [1.83, 4.8, 19.08], [0.11, 3.08, 19.8], [-3.24, 5.63, 19.79], [-1.28, 4.72, 18.86], [-2.85, 2.23, 29.08], [-1.81, 6.64, 29.1], [0.79, 5.92, 28.43], [-5.56, 2.94, 28.29], [-1.21, 1.89, 26.82], [-3.7, 1.98, 26.87], [-1.95, 4.12, 26.01], [-0.02, 5.69, 25.98], [-2.88, 2.28, 24.54], [-1.87, 6.6, 24.53], [0.8, 5.94, 23.64], [-5.52, 2.87, 23.62], [-1.26, 1.81, 22.24], [-3.72, 1.91, 22.03], [-1.91, 4.13, 21.36], [0.05, 5.58, 21.21], [-2.77, 2.48, 19.87], [-1.62, 7.38, 18.59], [-1.31, 1.27, 18.54], [-4.8, 4.1, 18.72]], "largest_force_eV_per_A": 0.07}, "notes_on_the_results": {"warnings": ["The joined cell has rearranged, moving an atom of Si in RhSi by 1.5 Å, and another search could end elsewhere."]}, "run_times": ["structure search with the learned potential PET-MAD and D3 (80 atoms): 159 s on 16 vCPUs (AMD EPYC).", "r²SCAN+rVV10 relaxation of a slab in our DFT code, 3 runs (40 to 80 atoms): 78 to 2,396 s each on 16 vCPUs (Intel Xeon).", "r²SCAN+rVV10 single point of a slab in our DFT code (80 atoms): 441 s on 60 vCPUs (Intel Xeon).", "r²SCAN+rVV10 single point of a slab in our DFT code, 2 runs (40 atoms): 43 to 46 s each on 16 vCPUs (AMD EPYC, Intel Xeon)."]}